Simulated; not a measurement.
{"formula": "Zr2ON2", "space_group": "P1", "property": "band gap", "method": {"name": "HSE06, without phonons or spin–orbit coupling, but for the values that name the coupling", "program": "dft", "known_error": "In our tests on 150 semiconductors to which it gave 1 to 4 eV, HSE06 missed the measured gap by 0.3 eV on average, and was up to about 1 eV too narrow in ionic ones."}, "notes": ["HSE06's band edges were sought on its k-mesh, at points where the ground state's bands lie at or near their edges, and where its own levels pointed to a narrower gap. So a place that symmetry doesn't fix is usually taken from those bands, and is only rough.", "Coordinates of k are in the reciprocal axes of the conventional cell."], "structure": {"cell": {"a": 8.772, "b": 8.777, "c": 8.796, "alpha": 109.43, "beta": 109.42, "gamma": 109.43}, "sites": [["Zr", "1a", 0, 0, 0], ["Zr", "1a", 0.0034, 0.5009, 0.4927], ["Zr", "1a", 0.0417, 0.7843, 0.3204], ["Zr", "1a", 0.2204, 0.7494, 0.0427], ["Zr", "1a", 0.2468, 0.0384, 0.7793], ["Zr", "1a", 0.255, 0.5306, 0.274], ["Zr", "1a", 0.2833, 0.3145, 0.5337], ["Zr", "1a", 0.4686, 0.2919, 0.2493], ["Zr", "1a", 0.5011, 0.0689, 0.5691], ["Zr", "1a", 0.5083, 0.5642, 0.0707], ["Zr", "1a", 0.5472, 0.7828, 0.8189], ["Zr", "1a", 0.7258, 0.2554, 0.0321], ["Zr", "1a", 0.7561, 0.5425, 0.7958], ["Zr", "1a", 0.7682, 0.0334, 0.2855], ["Zr", "1a", 0.7939, 0.8163, 0.5347], ["Zr", "1a", 0.9738, 0.2852, 0.7532], ["O", "1a", 0.2691, 0.9977, 0.0209], ["O", "1a", 0.2881, 0.5862, 0.5601], ["O", "1a", 0.4779, 0.9811, 0.7651], ["O", "1a", 0.4828, 0.814, 0.0487], ["O", "1a", 0.5336, 0.2929, 0.51], ["O", "1a", 0.7093, 0.0237, 0.5082], ["O", "1a", 0.7205, 0.2746, 0.3046], ["O", "1a", 0.9924, 0.5461, 0.7497], ["N", "1a", 0.0186, 0.7618, 0.5628], ["N", "1a", 0.0258, 0.2645, 0.5219], ["N", "1a", 0.0286, 0.0806, 0.7959], ["N", "1a", 0.2144, 0.2612, 0.255], ["N", "1a", 0.222, 0.4937, 0.0114], ["N", "1a", 0.2513, 0.0718, 0.5507], ["N", "1a", 0.3071, 0.8094, 0.3191], ["N", "1a", 0.4964, 0.303, 0.0142], ["N", "1a", 0.5145, 0.5245, 0.8152], ["N", "1a", 0.528, 0.5654, 0.3303], ["N", "1a", 0.7394, 0.7598, 0.7379], ["N", "1a", 0.7636, 0.3014, 0.8239], ["N", "1a", 0.7889, 0.7995, 0.2727], ["N", "1a", 0.7944, 0.0447, 0.0563], ["N", "1a", 0.9824, 0.4986, 0.2432], ["N", "1a", 0.984, 0.7709, 0.0531]], "relaxed_in": "r²SCAN", "starting_structure": "a calculated one from the Materials Project"}, "values": {"band_gap_eV": 2.79, "gap_type": "indirect", "valence_top_at": "near k = (0.38, −0.38, 0.31)", "conduction_bottom_at": "Γ", "least_direct_gap_eV": 2.96, "least_direct_gap_at": "Γ", "band_gap_with_spin_orbit_eV": 2.78}, "ground_state": {"method": "r²SCAN", "program": "dft", "energy_above_hull_meV_per_atom": 0, "band_gap_eV": 2.09, "magnetic_order": "none"}, "notes_on_the_results": {"notes": ["The gap with spin–orbit coupling is HSE06's, less the 0.01 eV that the coupling takes from the gap in r²SCAN on this structure."]}, "run_times": {"this_property": ["HSE06 single point with band energies (40 atoms, 3×3×3 k-mesh, bands at 2 k-points): 69 s on 32 vCPUs (AMD EPYC).", "r²SCAN+SOC single point with band energies (40 atoms, 3×3×3 k-mesh, with a search for the band edges over many further k-points): 3.4 min on 16 vCPUs (AMD EPYC).", "Together these used 92 vCPU-minutes.", "Of these, the runs added for a study of the band edges with spin–orbit coupling (methods run: r²SCAN+SOC) used 55 vCPU-minutes.", "A calculation may also rest on runs that weren't added for it."]}}